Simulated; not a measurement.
{"formula": "C30H26MnN4O4S2", "space_group": "P-1", "property": "effective masses", "method": {"name": "r²SCAN+rVV10 without spin–orbit coupling or phonons, as the bare bands' conductivity masses, averaged over each edge's carriers at 300 K", "program": "The DFT code and BoltzTraP2 26.3.1"}, "notes": ["A carrier's mass is the harmonic mean over directions.", "The distance to the next band is the least at one k-point, among the states within 0.1 eV of the edge.", "A density-of-states mass is that of one band with both spins which would hold as many carriers.", "The moments are held in their order, which a real crystal may have lost at 300 K. Another order, even of nearly the same energy, can halve or double a heavy mass.", "Values are capped at 50 mₑ. A heavier mass is only rough, and the interpolation's noise can make it far too light.", "Coordinates of k are in the reciprocal axes of the conventional cell.", "The remaining notes are on the crystal's structure and ground state.", "Without a U, the gap in r²SCAN+rVV10 of a compound with moments on an open d shell can be several times too narrow.", "r²SCAN+rVV10 can choose the wrong magnetic order, or give one to a crystal that really has none."], "caution": "Some of these results are doubtful; see the notes after them.", "values": {"electron_mass_mₑ": 13, "electron_masses_by_direction_mₑ": {"at 19° from the normal to the ab plane": 9.1, "at 21° from b": 13, "at 10° from the normal to the bc plane": 22}, "electron_density_of_states_mass_mₑ": 7.0, "effective_density_of_conduction_states_at_300_K_per_cm3": 4.6e+20, "conduction_bottom_at": "zone-boundary point k = (0.5, 0, 0.5)", "distance_to_the_next_conduction_band_of_its_spin_eV": 0.02, "distance_to_the_conduction_bottom_of_the_other_spin_eV": 0.02, "hole_mass_mₑ": "over 50", "hole_masses_by_direction_mₑ": {"at 5° from [011]": "over 50", "at 23° from [10−1]": "over 50", "at 22° from [1−11]": "over 50"}, "hole_density_of_states_mass_mₑ": 12, "effective_density_of_valence_states_at_300_K_per_cm3": 1e+21, "valence_top_at": "zone-boundary point k = (0, 0, 0.5)", "distance_to_the_next_valence_band_of_its_spin_eV": 0.66, "distance_to_the_valence_top_of_the_other_spin_eV": 0.77}, "structure": {"cell": {"a": 8.921, "b": 9.02, "c": 9.305, "alpha": 88.82, "beta": 82.21, "gamma": 65.54}, "sites": [["N", "2i", 0.0197, 0.8127, 0.8552], ["N", "2i", 0.4864, 0.0162, 0.7406], ["H", "2i", 0.0151, 0.2328, 0.7425], ["H", "2i", 0.1684, 0.5867, 0.2055], ["H", "2i", 0.1636, 0.7239, 0.3449], ["H", "2i", 0.1388, 0.9082, 0.6073], ["H", "2i", 0.2066, 0.0657, 0.4111], ["H", "2i", 0.204, 0.3366, 0.0522], ["H", "2i", 0.2805, 0.2805, 0.6329], ["H", "2i", 0.2754, 0.4965, 0.8567], ["H", "2i", 0.2789, 0.1348, 0.2191], ["H", "2i", 0.3493, 0.4347, 0.4356], ["H", "2i", 0.3559, 0.6587, 0.6858], ["H", "2i", 0.363, 0.0457, 0.7756], ["H", "2i", 0.4295, 0.5684, 0.2337], ["Mn", "1a", 0, 0, 0], ["C", "2i", 0.0181, 0.7259, 0.7629], ["C", "2i", 0.1203, 0.714, 0.2427], ["C", "2i", 0.2655, 0.866, 0.5533], ["C", "2i", 0.3036, 0.954, 0.4413], ["C", "2i", 0.3346, 0.7602, 0.0883], ["C", "2i", 0.3325, 0.3122, 0.0132], ["C", "2i", 0.3685, 0.853, 0.9717], ["C", "2i", 0.3722, 0.3999, 0.9048], ["C", "2i", 0.3887, 0.7254, 0.5982], ["C", "2i", 0.4078, 0.2386, 0.5801], ["C", "2i", 0.4106, 0.1017, 0.1889], ["C", "2i", 0.4479, 0.3259, 0.4685], ["C", "2i", 0.4596, 0.637, 0.1464], ["C", "2i", 0.4594, 0.1868, 0.0778], ["C", "2i", 0.4677, 0.9002, 0.3737], ["O", "2i", 0.1684, 0.8071, 0.1344], ["O", "2i", 0.2498, 0.9668, 0.9171], ["S", "2i", 0.0113, 0.6101, 0.6358]], "relaxed_in": "r²SCAN+rVV10", "starting_structure": "a measured one from the Crystallography Open Database"}, "ground_state": {"method": "r²SCAN+rVV10", "program": "dft", "energy_above_hull_meV_per_atom": 223, "magnetic_order": "ferromagnetic", "kind_of_order_is_decided_in_this_method": false}, "notes_on_the_results": {"notes": ["Holes, whose edge lies at the zone-boundary point k = (0, 0, 0.5): 77 mₑ at 5° from [011], 220 at 23° from [10−1] and 1000 at 22° from [1−11], with a harmonic mean of 160. Their density-of-states mass, that of one band with both spins which would hold as many carriers as all their valleys do, is 11.7 mₑ. At the edge's own wavevector, the next band of its spin lies 0.81 eV lower. Among the states within 0.1 eV of the edge, that vertical distance falls to about 0.66 eV. The other spin's edge lies about 0.77 eV lower.", "HSE06 puts the valence top at zone-boundary point k = (0.5, 0.5, 0.5), so the holes' masses may differ from these.", "The gap of these bands, 1.02 eV, is well under HSE06's, 2.41, so their edges may be other states than the real ones, or have other shapes.", "The remaining notes are on the crystal's structure and ground state.", "Its volume ends 5% smaller than in the measured structure from which it began. The calculation leaves out thermal and zero-point expansion.", "The magnetic order is undecided, since the lowest states are too close to rank with confidence. The spins lie 8.9 Å or more apart and hardly couple, so they would be paramagnetic at all but the lowest temperatures."], "on_the_method": {"known_error": "We have no test on magnets or on crystals of molecules or on bands as narrow as its electrons' and holes', whose masses depend strongly on the functional, and whose real carriers often hop as small polarons."}}, "run_times": {"this_property": ["r²SCAN+rVV10 single point with band energies, 5 runs (67 atoms, 64 k-points, spin-polarised): from 63 s (bands at 61 k-points) to 3.6 min (bands at 320 k-points) on 16 vCPUs, summing to 13 min.", "BoltzTraP2, band interpolation and Boltzmann transport (67 atoms, 5 bands, 241 irreducible k-points): 4 s on 4 vCPUs (AMD EPYC).", "Together these used 3.6 vCPU-hours."]}}